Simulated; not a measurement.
{"formula": "Mo2RhPt", "space_group": "Pmm2", "property": "orbital make-up of the electronic states", "method": {"name": "r²SCAN, with Löwdin's projections of the states", "program": "our DFT code", "known_error": "In our tests on 61 crystals, our DFT code and VASP agreed within 0.05 eV on a centre and 1 point on a share nine times in ten, but another choice of orbitals often changes a share by 10 to 60% of itself, and typically moves a centre by 0.1 eV, or by 0.3 for an early metal's d and 0.7 for a metal's p."}, "notes": ["Our DFT code projects the states on free atoms' orbitals, made orthogonal by Löwdin's method, and our own script averages over energy, so counts and shares are approximate.", "A shell's centre is the mean energy of the middle 80% of its filled states, over all its element's atoms, and its marks are the means around their 10% and 90% points. Its count includes its share of the bonds, so a formally empty shell has one too.", "Energies are from the Fermi level, and states are counted down to −12 eV, or −17 for Mo 4d. A shell may have gaps between its marks, so its centre is a mean and needn't be a level. Weight in a distant band can pull a mark far out, and the centre too.", "Densities of states are of both spins, and are converged to about 5%, except beside narrow peaks and in dips. Those at the Fermi level are averaged over about 0.1 eV, so beside a steep edge they take in its tail.", "The rest of the states lies in shells that aren't named, such as most elements' outer s, or in no orbital, as between the atoms. Most metals' empty p shells aren't projected on, so their neighbours' counts and shares take in part of that weight.", "These states are calculated without spin–orbit coupling, which would split Pt 5d."], "structure": {"cell": {"a": 2.73, "b": 4.437, "c": 4.882}, "sites": [["Mo", "1a", 0, 0, 0], ["Mo", "1b", 0, 0.5, 0.3326], ["Rh", "1c", 0.5, 0, 0.4944], ["Pt", "1d", 0.5, 0.5, 0.8314]], "relaxed_in": "r²SCAN", "starting_structure": "a calculated one from the Open Quantum Materials Database"}, "values": {"filled_shells": {"Mo 4d": {"electrons_per_atom": 5.2, "centre_eV": -2.69, "lower_mark_eV": -5.8, "upper_mark_eV": -0.6}, "Rh 4d": {"electrons_per_atom": 8.1, "centre_eV": -3.09, "lower_mark_eV": -5.3, "upper_mark_eV": -1.1}, "Pt 5d": {"electrons_per_atom": 8.7, "centre_eV": -4.51, "lower_mark_eV": -6.2, "upper_mark_eV": -2.0}}, "states_at_the_fermi_level_per_eV_per_atom": 0.53, "mean_states_per_eV_per_atom_in_ranges_from_the_fermi_level": {"−1.5 to 0 eV": 0.97, "−0.3 to 0 eV": 0.59, "0 to 0.3 eV": 0.51, "0 to 1.5 eV": 0.73}, "shares_at_the_fermi_level_percent": {"Mo 4d": 60, "Rh 4d": 18, "Pt 5d": 11, "the rest": 11}, "states_at_the_fermi_level_per_eV_per_atom_of_its_element": {"Mo 4d": 0.63, "Rh 4d": 0.38, "Pt 5d": 0.24}}, "ground_state": {"method": "r²SCAN", "program": "our DFT code", "energy_above_hull_meV_per_atom": 0, "magnetic_order": "none"}, "notes_on_the_results": {"notes": ["Within 1.5 eV of the Fermi level the density of states, per eV and atom and averaged over about 0.1 eV, is highest (1.21) at −0.80 eV. Within 1.5 eV of the Fermi level it is lowest (0.51) at +0.15 eV."]}, "run_times": {"this_property": ["Our DFT code, r²SCAN single point with density of states (4 atoms, 728 k-points, 5,040-point k-mesh for the density of states): 61 s on 4 vCPUs (AMD EPYC)."]}}